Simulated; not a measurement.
{"formula": "CoSnO3", "space_group": "R-3", "property": "magnetic ground state among collinear orders", "method": {"name": "r²SCAN+U (U = 2.3 eV on Co)", "program": "dft", "known_error": "On oxides and halides with a U in our tests, it told rightly whether a magnet has a net moment or is an antiferromagnet in 158 of 184, missed measured ordered moments by 0.3 μB on average, and gave an order to 10 of 11 that really have none. Its competing phases and elements may have used any of our builds. Put on one zero, their energies agreed within 0.13 meV per atom in nine of ten, but about one magnetic run in fifty ended in another state."}, "notes": ["The moments are spins alone, and a site's is that within a sphere whose radius is about 0.4 of its atom's shortest bond.", "The values with spin–orbit coupling rest on a further run, with no atom moved and the spins started along c. All the others leave it out.", "In our tests on oxides, the gap in r²SCAN with a U missed measured ones by 0.5 eV on average, and was about as often too wide as too narrow."], "caution": "Some of these results are doubtful; see the notes after them.", "structure": {"cell": {"a": 5.306, "c": 14.064}, "sites": [["Co", "6c", 0, 0, 0.1398], ["Sn", "6c", 0, 0, 0.3518], ["O", "18f", 0.0079, 0.3046, 0.2517]], "relaxed_in": "r²SCAN+U (U = 2.3 eV on Co)", "starting_structure": "a calculated one from the Materials Project"}, "values": {"magnetic_order": "antiferromagnetic", "kind_of_order_is_decided_in_this_method": true, "net_moment_μB_per_formula_unit": 0.0, "site_moments_μB": {"Co": [2.61, -2.61], "O": [0.05, -0.05]}, "with_spin_orbit": {"sizes_of_spin_moments_μB": {"Co": 2.61}}, "without_it_on_the_same_k_points": {"sizes_of_spin_moments_μB": {"Co": 2.61}}, "list_of_orders": [{"order": "the ground state's order (spins opposed in none of the Co–Co pairs at 3.15 Å and all at 3.93 Å)", "energy_meV_per_magnetic_atom": -3.7}, {"order": "spins opposed in 1/3 of the Co–Co pairs at 3.15 Å and none at 3.93 Å", "energy_meV_per_magnetic_atom": -0.7}, {"order": "spins opposed in 1/3 of the Co–Co pairs at 3.15 Å and all at 3.93 Å", "energy_meV_per_magnetic_atom": -0.6}, {"order": "parallel spins", "energy_meV_per_magnetic_atom": 0}, {"order": "spins opposed in all of the Co–Co pairs at 3.15 Å and all at 3.93 Å", "energy_meV_per_magnetic_atom": 4.0}]}, "ground_state": {"method": "r²SCAN+U", "program": "dft", "energy_above_hull_meV_per_atom": 26}, "notes_on_the_results": {"notes": ["By their coarse meshes of k-points, the list's energies can be several meV off.", "Spins are parallel out to 3.15 Å, and opposed in all of the Co–Co pairs at 3.93 Å and in none at 5.31 Å.", "This is the lowest state found from nine collinear starts. The list's distances and energies, per Co, are from rougher runs with fewer k-points, on the structure relaxed from parallel spins. With the full k-points, and relaxed only where that promised a gain, this state lies 3.7 meV per Co below parallel spins. Relaxing this order promised next to no gain, so its structure is the one to which the parallel start relaxed. The list leaves out further states, from +2.4 up.", "The electrons with a U may settle in several states, and this is the lowest that a search found in this cell."]}}